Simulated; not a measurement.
{"series": "A metal's adatom takes a ligand from the terrace and desorbs (the metal and its face: W on W(110); the atoms of that element that it already has: 3; its other ligands, which are O atoms: 0; the atoms of that element on the cell's terrace: 4)", "what_changes": "the element that it takes", "about": "These values are gathered from the members' own records, and the series may have further members that aren't given here. A pair of members is compared in the methods that have both. The methods disagree on it if two put it in opposite orders, each by more than any stated margin, and it's otherwise too close to tell if one is within that margin. Signs are counted likewise. A percentage is null where the mean size is within the margin. Agreement between methods doesn't show that they're right.", "quantities": [{"quantity": "the barrier to the ligand's uptake, from the lowest earlier minimum, in eV", "methods_and_checks": ["Plane-wave PAW DFT on slabs in the DFT code, with no zero-point terms. A learned potential proposed the structures, r²SCAN+rVV10 converged them, and any other method is a single point on those. This sort of step hasn't been checked against measurements. In a related check of 14 measured bonds of H, O, Cl and I atoms to metals, r²SCAN+rVV10 overbound by a mean 12% (28% in the four with a halogen), where RPBE erred by 5%. RPBE has no dispersion term, so can put a state that dispersion binds, as it does a large adsorbed molecule, far too high. The methods' agreement is therefore also counted without it. Each member's path starts from just one arrangement. So a difference of several tenths of an eV, or as much as a barrier itself, may only reflect the side from which the ligand comes, or a missed path."], "members": [{"member": "F", "note": "Its own record lists a doubt. It counts from a form of the surface 0.19 eV below the prepared one. ", "r²SCAN+rVV10": 1.21, "rev-vdW-DF2": 1.1, "RPBE": 1.15}, {"member": "Cl", "note": "Its own record lists a doubt. It counts from a form of the surface 0.12 eV below the prepared one. The barrier counts from before a move of 1.5 Å to the path's start, whose own saddle wasn't located. ", "r²SCAN+rVV10": 0.79, "rev-vdW-DF2": 0.62, "RPBE": 0.66}, {"member": "Br", "note": "Only a part of the step has a saddle."}, {"member": "I", "note": "Its own record lists a doubt. One of its adsorbed product's ligands still sits in a hollow of the terrace. Its path ends 0.23 eV above the lowest adsorbed product found.", "r²SCAN+rVV10": 0.37, "rev-vdW-DF2": 0.3, "RPBE": 0.24}], "agreement": {"margin": 0.03, "all methods but RPBE": {"on_each_member's_sign": {"agree": 3, "disagree": 0}, "on_each_pair's_order": {"agree": 3, "disagree": 0}}, "all methods": {"on_each_member's_sign": {"agree": 3, "disagree": 0}, "on_each_pair's_order": {"agree": 3, "disagree": 0}}, "rev-vdW-DF2 against r²SCAN+rVV10": {"on_each_member's_sign": {"agree": 3, "disagree": 0}, "on_each_pair's_order": {"agree": 3, "disagree": 0}, "mean_difference": -0.117, "mean_absolute_difference_as_percent_of_the_mean_size": 14.8, "mean_absolute_difference_in_changes_between_members_as_percent_of_their_mean_size": 11.9}, "RPBE against r²SCAN+rVV10": {"on_each_member's_sign": {"agree": 3, "disagree": 0}, "on_each_pair's_order": {"agree": 3, "disagree": 0}, "mean_difference": -0.107, "mean_absolute_difference_as_percent_of_the_mean_size": 13.5, "mean_absolute_difference_in_changes_between_members_as_percent_of_their_mean_size": 8.3}}}, {"quantity": "the reaction energy of the ligand's uptake, to the lowest adsorbed product found, in eV", "methods_and_checks": ["Plane-wave PAW DFT on slabs in the DFT code, with no zero-point terms. A learned potential proposed the structures, r²SCAN+rVV10 converged them, and any other method is a single point on those. This sort of step hasn't been checked against measurements. In a related check of 14 measured bonds of H, O, Cl and I atoms to metals, r²SCAN+rVV10 overbound by a mean 12% (28% in the four with a halogen), where RPBE erred by 5%. RPBE has no dispersion term, so can put a state that dispersion binds, as it does a large adsorbed molecule, far too high. The methods' agreement is therefore also counted without it."], "members": [{"member": "F", "note": "Its own record lists a doubt. It counts from a form of the surface 0.19 eV below the prepared one.", "r²SCAN+rVV10": 0.45, "rev-vdW-DF2": 0.38, "RPBE": 0.37}, {"member": "Cl", "note": "Its own record lists a doubt. It counts from a form of the surface 0.12 eV below the prepared one.", "r²SCAN+rVV10": 0.65, "rev-vdW-DF2": 0.5, "RPBE": 0.49}, {"member": "Br", "note": "Its own record lists a doubt.", "r²SCAN+rVV10": 0.39, "rev-vdW-DF2": 0.42, "RPBE": 0.68}, {"member": "I", "note": "Its own record lists a doubt. One of its adsorbed product's ligands still sits in a hollow of the terrace.", "r²SCAN+rVV10": 0.11, "rev-vdW-DF2": 0.05, "RPBE": 0.24}], "agreement": {"margin": 0.03, "all methods but RPBE": {"on_each_member's_sign": {"agree": 4, "disagree": 0}, "on_each_pair's_order": {"agree": 5, "disagree": 1}}, "all methods": {"on_each_member's_sign": {"agree": 4, "disagree": 0}, "on_each_pair's_order": {"agree": 4, "disagree": 2}}, "rev-vdW-DF2 against r²SCAN+rVV10": {"on_each_member's_sign": {"agree": 4, "disagree": 0}, "on_each_pair's_order": {"agree": 5, "disagree": 1}, "mean_difference": -0.0625, "mean_absolute_difference_as_percent_of_the_mean_size": 19.4, "mean_absolute_difference_in_changes_between_members_as_percent_of_their_mean_size": 32.7}, "RPBE against r²SCAN+rVV10": {"on_each_member's_sign": {"agree": 4, "disagree": 0}, "on_each_pair's_order": {"agree": 4, "disagree": 2}, "mean_difference": 0.045, "mean_absolute_difference_as_percent_of_the_mean_size": 41.3, "mean_absolute_difference_in_changes_between_members_as_percent_of_their_mean_size": 92.9}}}, {"quantity": "the desorption energy of the lowest adsorbed product found, in eV", "methods_and_checks": ["Plane-wave PAW DFT on slabs in the DFT code, with no zero-point terms. A learned potential proposed the structures, r²SCAN+rVV10 converged them, and any other method is a single point on those. This sort of step hasn't been checked against measurements. In a related check of 14 measured bonds of H, O, Cl and I atoms to metals, r²SCAN+rVV10 overbound by a mean 12% (28% in the four with a halogen), where RPBE erred by 5%. RPBE has no dispersion term, so can put a state that dispersion binds, as it does a large adsorbed molecule, far too high. The methods' agreement is therefore also counted without it."], "members": [{"member": "F", "note": "Its own record lists a doubt.", "r²SCAN+rVV10": 5.0, "rev-vdW-DF2": 4.45, "RPBE": 3.23}, {"member": "Cl", "note": "Its own record lists a doubt.", "r²SCAN+rVV10": 5.54, "rev-vdW-DF2": 5.45, "RPBE": 3.41}, {"member": "Br", "note": "Its own record lists a doubt.", "r²SCAN+rVV10": 5.95, "rev-vdW-DF2": 5.73, "RPBE": 3.3}, {"member": "I", "note": "Its own record lists a doubt. One of its adsorbed product's ligands still sits in a hollow of the terrace.", "r²SCAN+rVV10": 6.91, "rev-vdW-DF2": 6.61, "RPBE": 3.78}], "agreement": {"margin": 0.03, "all methods but RPBE": {"on_each_member's_sign": {"agree": 4, "disagree": 0}, "on_each_pair's_order": {"agree": 6, "disagree": 0}}, "all methods": {"on_each_member's_sign": {"agree": 4, "disagree": 0}, "on_each_pair's_order": {"agree": 5, "disagree": 1}}, "rev-vdW-DF2 against r²SCAN+rVV10": {"on_each_member's_sign": {"agree": 4, "disagree": 0}, "on_each_pair's_order": {"agree": 6, "disagree": 0}, "mean_difference": -0.29, "mean_absolute_difference_as_percent_of_the_mean_size": 5.0, "mean_absolute_difference_in_changes_between_members_as_percent_of_their_mean_size": 23.8}, "RPBE against r²SCAN+rVV10": {"on_each_member's_sign": {"agree": 4, "disagree": 0}, "on_each_pair's_order": {"agree": 5, "disagree": 1}, "mean_difference": -2.42, "mean_absolute_difference_as_percent_of_the_mean_size": 41.4, "mean_absolute_difference_in_changes_between_members_as_percent_of_their_mean_size": 74.9}}}, {"quantity": "the reaction energy, to the product in the gas, in eV", "methods_and_checks": ["Plane-wave PAW DFT on slabs in the DFT code, with no zero-point terms. A learned potential proposed the structures, r²SCAN+rVV10 converged them, and any other method is a single point on those. This sort of step hasn't been checked against measurements. In a related check of 14 measured bonds of H, O, Cl and I atoms to metals, r²SCAN+rVV10 overbound by a mean 12% (28% in the four with a halogen), where RPBE erred by 5%. RPBE has no dispersion term, so can put a state that dispersion binds, as it does a large adsorbed molecule, far too high. The methods' agreement is therefore also counted without it."], "members": [{"member": "F", "note": "Its own record lists a doubt. It counts from a form of the surface 0.19 eV below the prepared one.", "r²SCAN+rVV10": 5.44, "rev-vdW-DF2": 4.83, "RPBE": 3.6}, {"member": "Cl", "note": "Its own record lists a doubt. It counts from a form of the surface 0.12 eV below the prepared one.", "r²SCAN+rVV10": 6.19, "rev-vdW-DF2": 5.95, "RPBE": 3.9}, {"member": "Br", "note": "Its own record lists a doubt.", "r²SCAN+rVV10": 6.34, "rev-vdW-DF2": 6.15, "RPBE": 3.98}, {"member": "I", "note": "Its own record lists a doubt. One of its adsorbed product's ligands still sits in a hollow of the terrace.", "r²SCAN+rVV10": 7.02, "rev-vdW-DF2": 6.66, "RPBE": 4.02}], "agreement": {"margin": 0.03, "all methods but RPBE": {"on_each_member's_sign": {"agree": 4, "disagree": 0}, "on_each_pair's_order": {"agree": 6, "disagree": 0}}, "all methods": {"on_each_member's_sign": {"agree": 4, "disagree": 0}, "on_each_pair's_order": {"agree": 6, "disagree": 0}}, "rev-vdW-DF2 against r²SCAN+rVV10": {"on_each_member's_sign": {"agree": 4, "disagree": 0}, "on_each_pair's_order": {"agree": 6, "disagree": 0}, "mean_difference": -0.35, "mean_absolute_difference_as_percent_of_the_mean_size": 5.6, "mean_absolute_difference_in_changes_between_members_as_percent_of_their_mean_size": 28.2}, "RPBE against r²SCAN+rVV10": {"on_each_member's_sign": {"agree": 4, "disagree": 0}, "on_each_pair's_order": {"agree": 6, "disagree": 0}, "mean_difference": -2.37, "mean_absolute_difference_as_percent_of_the_mean_size": 38.0, "mean_absolute_difference_in_changes_between_members_as_percent_of_their_mean_size": 72.6}}}]}